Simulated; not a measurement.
{"material": "amorphous Si₇₇Y₁₇La₆ oxide", "family": "silicate glasses and oxynitrides", "design": {"base": "Si", "second": "Y", "second_percent": 17, "third": "La", "third_percent": 6, "fourth": null, "fourth_percent": 0, "nitrogen": 0}, "nominal_atomic_percent": {"La": 2.08, "O": 65.34, "Si": 26.69, "Y": 5.89}, "method": "One cell of this glass, which learned potentials quenched from the melt and DFT then relaxed. One cell's values scatter about the glass's. Springs kept the hot anions from pairing. So fast a quench leaves more disorder than a real glass has, and the composition may really crystallise or unmix. VASP then calculated the cells in r²SCAN+rVV10 at one k-point, without spin. A cell counts as relaxed if no force is over 0.15 eV/Å. A learned potential proposes how the ions follow a strain or a field, and directions in which it slides are pinned. That can leave one cell's modulus a fifth too high. The moduli are Voigt's averages, an upper bound. Neighbours are counted within 1.32 times the cation's usual distance to its three nearest anions, and their means are over the cations. The mean bond length averages each kind of bond's median. The formation energy is from the elements' crystals and molecules, whose runs had their own cutoff and k-meshes, with no correction. The electrons' responses are plain r²SCAN's. The spectrum is of independent electrons on a finer mesh, with the empty bands raised by HSE06's shift. Tauc's line is fitted where α is 30,000 to 200,000 per cm, and no gap is given where it ends well below the cells' lowest transitions. The index is at 633 nm, from ε∞ in a finite field, with that spectrum's dispersion.", "check_against_measurements": {"summary": "Against measurements on dense films and bulk glasses of oxides and oxynitrides, this method's mean error, and its root-mean-square error in a change, were: density 1% low and 5% (45 cases); Young's modulus 18% low and 21% (29 cases); index 1% high and 3% (34 cases); dielectric constant κ 3% low and 37% (76 cases); Tauc gap 13% low and 23% (31 cases, and 1 with no value). Over amorphous materials of all sorts, they were 1% high and 2% for 50 bond lengths, and 1% high and 13% for 53 coordination numbers. No formation energy or thermal conductivity was compared.", "properties": {"density": {"bar": "met", "least_change_taken_as_resolved": "12%"}, "Young's modulus": {"bar": "missed, with an error in a change of 21% (23% among films), against a bar of 11% and 64% for predicting no change", "least_change_taken_as_resolved": "26%"}, "refractive index": {"bar": "missed, with an error in a change of 4.1% among films, against a bar of 3.5% and 19% for predicting no change", "least_change_taken_as_resolved": "7%"}, "dielectric constant κ": {"bar": "missed, with an error in a change of 37% (45% among films), against a bar of 15% and 90% for predicting no change", "least_change_taken_as_resolved": "57%"}, "Tauc gap": {"bar": "missed, with an error in a change of 23%, against a bar of 9% and 39% for predicting no change", "least_change_taken_as_resolved": "26%"}, "mean bond length": {"bar": "missed, with an error in a change of 2.7% among films, against a bar of 2% and 22% for predicting no change", "least_change_taken_as_resolved": "4%"}, "mean coordination number": {"bar": "missed, with an error in a change of 13% (15% among films), against a bar of 10% and 69% for predicting no change", "least_change_taken_as_resolved": "17%"}}}, "atoms_in_the_cell": {"La": 2, "O": 66, "Si": 27, "Y": 6}, "density_g_per_cm3": 2.869, "youngs_modulus_gpa": 45.683, "mean_coordination": 4.286, "mean_bond_length_angstrom": 1.82, "formation_energy_ev_per_atom": -3.149, "static_dielectric_constant": 7.719, "refractive_index": 1.568, "tauc_gap_ev": 6.405, "bulk_modulus_gpa": 33.77, "shear_modulus_gpa": 17.922, "electronic_dielectric_constant": 2.426, "hse06_gap_between_levels_at_gamma_ev": 5.741, "failures": [], "structure_from_the_learned_potential": {"cubic_cell_side_angstrom": 11.496, "positions_angstrom": {"La": [[3.973, 3.365, 5.643], [8.656, 9.338, 0.28]], "O": [[3.344, 6.059, 8.382], [4.017, 3.058, 1.152], [4.7, 0.625, 2.079], [8.269, 6.362, 5.973], [8.385, 2.666, 11.362], [2.031, 1.613, 0.329], [10.746, 4.523, 1.073], [1.823, 8.13, 6.668], [10.511, 9.454, 1.929], [4.312, 1.913, 10.318], [6.479, 2.472, 1.664], [9.251, 6.461, 2.111], [3.638, 10.062, 7.041], [1.702, 9.129, 9.316], [10.615, 7.584, 6.364], [7.755, 1.535, 9.068], [1.214, 9.197, 0.375], [5.823, 3.025, 8.292], [10.389, 1.486, 5.822], [3.284, 2.974, 8.081], [1.291, 9.181, 3.071], [10.33, 6.672, 11.158], [11.074, 3.562, 3.563], [8.846, 3.179, 2.41], [6.284, 10.546, 7.002], [4.759, 2.767, 3.682], [5.355, 5.237, 6.468], [0.936, 4.281, 8.294], [5.17, 10.035, 9.231], [7.353, 7.596, 0.798], [6.8, 6.189, 3.124], [6.128, 8.855, 4.679], [8.506, 11.468, 11.097], [3.117, 10.743, 10.786], [10.035, 8.688, 9.553], [11.166, 11.432, 7.932], [4.01, 8.231, 10.787], [2.854, 7.188, 2.777], [3.274, 9.033, 4.682], [7.467, 4.897, 0.926], [1.701, 2.155, 2.891], [10.54, 5.085, 6.307], [8.824, 11.107, 6.86], [10.218, 1.608, 9.838], [4.475, 7.631, 6.534], [0.932, 11.346, 1.848], [0.45, 11.186, 10.387], [2.953, 5.535, 5.897], [8.6, 9.108, 3.825], [9.424, 6.342, 8.466], [0.387, 6.933, 8.934], [7.33, 11.252, 4.683], [5.479, 10.295, 0.252], [7.034, 1.557, 6.502], [2.183, 5.961, 0.49], [11.023, 10.263, 5.709], [3.886, 9.645, 2.26], [4.553, 0.776, 7.911], [1.683, 3.376, 5.222], [1.841, 4.792, 2.939], [2.462, 3.689, 10.413], [1.233, 1.76, 9.012], [8.348, 3.565, 7.316], [11.076, 1.997, 1.397], [0.279, 6.734, 2.075], [6.592, 10.226, 2.454]], "Si": [[10.379, 7.106, 9.565], [4.975, 2.233, 2.201], [4.907, 10.695, 7.808], [4.429, 9.744, 10.639], [1.883, 3.242, 8.945], [10.345, 0.038, 6.46], [7.363, 11.479, 6.269], [0.557, 9.798, 1.73], [7.596, 6.332, 1.753], [11.485, 0.805, 9.31], [1.084, 1.405, 1.602], [5.146, 10.587, 1.808], [10.418, 3.303, 2.064], [3.221, 2.591, 11.342], [3.265, 8.712, 6.245], [7.725, 3.332, 1.176], [4.068, 6.088, 6.956], [9.597, 6.345, 6.822], [7.15, 9.798, 3.937], [7.314, 2.494, 7.843], [1.651, 10.109, 10.57], [10.532, 6.126, 1.188], [2.897, 8.753, 3.166], [1.258, 3.491, 3.711], [4.544, 2.148, 8.743], [1.853, 6.138, 2.015], [8.689, 1.385, 10.396]], "Y": [[10.561, 8.707, 4.206], [6.4, 6.808, 5.103], [9.513, 3.372, 5.557], [0.113, 9.087, 7.8], [1.064, 5.863, 6.932], [2.443, 6.988, 10.129]]}}, "structure_relaxed_by_dft": {"cubic_cell_side_angstrom": 11.496, "positions_angstrom": {"La": [[3.965, 3.367, 5.653], [8.667, 9.336, 0.265]], "O": [[3.359, 6.046, 8.382], [4.003, 3.067, 1.181], [4.698, 0.618, 2.054], [8.266, 6.366, 5.964], [8.37, 2.655, 11.358], [2.032, 1.603, 0.347], [10.743, 4.531, 1.065], [1.826, 8.13, 6.669], [10.51, 9.433, 1.935], [4.319, 1.935, 10.342], [6.473, 2.483, 1.682], [9.238, 6.468, 2.094], [3.634, 10.086, 7.018], [1.72, 9.124, 9.311], [10.614, 7.595, 6.362], [7.759, 1.529, 9.058], [1.212, 9.199, 0.375], [5.828, 3.027, 8.299], [10.387, 1.493, 5.815], [3.289, 2.974, 8.098], [1.303, 9.168, 3.065], [10.342, 6.683, 11.159], [11.073, 3.578, 3.559], [8.843, 3.187, 2.399], [6.286, 10.552, 7.008], [4.754, 2.727, 3.708], [5.365, 5.236, 6.453], [0.94, 4.281, 8.29], [5.15, 9.989, 9.219], [7.343, 7.599, 0.763], [6.792, 6.21, 3.104], [6.1, 8.862, 4.671], [8.519, 11.463, 11.088], [3.124, 10.736, 10.792], [10.064, 8.696, 9.548], [11.17, 11.439, 7.93], [4.0, 8.214, 10.815], [2.864, 7.178, 2.771], [3.284, 9.017, 4.676], [7.461, 4.897, 0.912], [1.686, 2.153, 2.909], [10.544, 5.097, 6.301], [8.826, 11.113, 6.866], [10.22, 1.611, 9.834], [4.482, 7.644, 6.555], [0.911, 11.342, 1.865], [0.457, 11.184, 10.384], [2.963, 5.566, 5.888], [8.585, 9.09, 3.851], [9.429, 6.354, 8.462], [0.397, 6.93, 8.926], [7.325, 11.253, 4.683], [5.491, 10.283, 0.241], [7.03, 1.56, 6.504], [2.159, 5.958, 0.484], [11.019, 10.267, 5.703], [3.897, 9.636, 2.25], [4.558, 0.768, 7.956], [1.666, 3.407, 5.236], [1.844, 4.79, 2.934], [2.448, 3.691, 10.43], [1.241, 1.756, 9.014], [8.351, 3.573, 7.31], [11.069, 1.998, 1.399], [0.274, 6.73, 2.094], [6.6, 10.227, 2.449]], "Si": [[10.394, 7.107, 9.564], [4.971, 2.225, 2.211], [4.905, 10.691, 7.811], [4.43, 9.724, 10.643], [1.882, 3.243, 8.954], [10.348, 0.045, 6.461], [7.365, 11.483, 6.27], [0.555, 9.791, 1.737], [7.585, 6.338, 1.724], [11.489, 0.806, 9.311], [1.074, 1.401, 1.615], [5.155, 10.583, 1.796], [10.416, 3.311, 2.059], [3.215, 2.598, 11.364], [3.268, 8.717, 6.244], [7.717, 3.331, 1.171], [4.085, 6.094, 6.958], [9.595, 6.355, 6.818], [7.14, 9.8, 3.937], [7.317, 2.499, 7.842], [1.657, 10.104, 10.567], [10.532, 6.134, 1.189], [2.91, 8.744, 3.159], [1.252, 3.501, 3.718], [4.552, 2.152, 8.765], [1.85, 6.137, 2.015], [8.691, 1.384, 10.388]], "Y": [[10.549, 8.701, 4.221], [6.402, 6.817, 5.084], [9.525, 3.386, 5.556], [0.127, 9.094, 7.799], [1.074, 5.858, 6.923], [2.452, 6.966, 10.127]]}}, "run_times": ["melt and quench on the learned potential PET-MAD-S 1.6 (with VASP's single points, to correct its pressure), 6 runs (101 atoms): 6,676 to 8,158 s each on 4 vCPUs (AMD EPYC).", "r²SCAN+rVV10 relaxation in VASP, 6 runs (101 atoms): 364 to 1,110 s each on 16 vCPUs (AMD EPYC, Intel Xeon).", "r²SCAN response to a field in VASP, 4 runs (101 atoms): 2,194 to 2,552 s each on 16 vCPUs (AMD EPYC).", "r²SCAN+rVV10 force constants in VASP, 4 runs (101 atoms): 618 to 906 s each on 16 vCPUs (AMD EPYC).", "r²SCAN+rVV10 elastic constants in VASP, 6 runs (101 atoms): 864 to 1,700 s each on 16 vCPUs (AMD EPYC).", "HSE06 levels in VASP, 4 runs (101 atoms): 259 to 518 s each on 16 vCPUs (AMD EPYC, Intel Xeon).", "r²SCAN optical spectrum in VASP, 4 runs (101 atoms): 618 to 1,346 s each on 16 vCPUs (AMD EPYC).", "r²SCAN response to a field in VASP (again, by damped steps, as the Born charges had missed their sum rule), 2 runs (101 atoms): 2,944 to 3,013 s each on 16 vCPUs (AMD EPYC)."]}